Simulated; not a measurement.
{"formula": "NiRhP", "space_group": "P4/nmm", "property": "Seebeck coefficient against doping and temperature", "of": {"carriers": "electrons"}, "method": {"name": "Boltzmann equation at a constant relaxation time, on HSE06's bands with spin–orbit coupling, as our own script fitted them to its levels and r²SCAN's", "program": "The DFT code and BoltzTraP2 26.3.1", "known_error": "In our tests on five undoped semimetals at 300 K, it had the wrong sign in two, and missed the measured coefficients by 8 to 79 μV/K, while it gave another, Fe₂VAl, a false gap of about 1 eV. In later tests with the DFT code on ScAs and WSi₂, whose bands overlap by over 1 eV, it had the right signs, and missed their small coefficients by up to 7 μV/K. Our only test on a doped crystal whose bands overlap by over 0.1 eV in r²SCAN was Cu₃SbSe₄, which is really a semiconductor, and there it missed measured coefficients by up to 370 μV/K."}, "notes": ["Each mass is that of one parabolic band with as many electrons and the same conductivity or Seebeck coefficient. Those are of the electrons alone, and count the undoped crystal's own among them.", "The values without an axis are for grains of all orientations side by side.", "While one sign of carrier conducts, the coefficient depends on how the relaxation time changes with energy, and not on its length. The second set of values has scattering in proportion to the density of states, which in doped crystals missed measurements by more, nearly always falling short, and sometimes had the wrong sign. Among undoped semimetals it had the measured sign in CoSi, NbP, NbAs, TaAs and ScAs, but on r²SCAN's bands not in Fe₂VAl.", "Doping only moves the Fermi level in the static crystal's bands, which is crude at 10²¹ per cm³. Phonon drag and polarons are left out, and whether the crystal can be so doped or so heated isn't calculated."], "caution": "Some of these results are doubtful; see the notes after them.", "values": {"seebeck_coefficient_microvolt_per_K": null}, "structure": {"origin_choice": 2, "cell": {"a": 3.491, "c": 5.833}, "sites": [["Ni", "2a", 0.75, 0.25, 0], ["Rh", "2c", 0.25, 0.25, 0.3682], ["P", "2c", 0.25, 0.25, 0.753]], "relaxed_in": "r²SCAN", "starting_structure": "a calculated one from the Materials Project"}, "ground_state": {"method": "r²SCAN", "program": "dft", "energy_above_hull_meV_per_atom": 0, "magnetic_order": "none"}, "notes_on_the_results": {"notes": ["The fit to HSE06's levels misses by more than our check allows. So the figures are only a guide, and aren't counted as this crystal's values.", "The bands are r²SCAN's, corrected by a fit to HSE06's own levels at 84 k-points. Near the edges the fit misses a point that is left out of it by about 42 meV, on average.", "The bands have an overlap of 2.43 eV, against an overlap of 1.59 eV in r²SCAN with spin–orbit coupling. A narrow gap or an overlap can change much with the method, and these results with it. HSE06 was made self-consistent on a thin k-mesh, which can widen a narrow gap by about 0.05 eV.", "Within 0.3 eV of their bottom, the conduction bands have minima at Γ (one valley).", "BoltzTraP2 interpolated the bands from 828 k-points that symmetry leaves distinct, and misses further points in and around the overlap by about 3 meV.", "If the real crystal has a gap, even HSE06 may leave it too narrow or closed, since the structure was relaxed without one, which can move the bonds that set it.", "The undoped crystal's own electrons and holes change the coefficient by 10 μV/K or more up to 10²¹ per cm³ at 300 K, up to 10²¹ at 600 K and up to 10²¹ at 900 K, and the second set's often at heavier doping and lower temperature too. Those values hang on the overlap, and on giving electrons and holes the same relaxation time.", "The undoped values hang on the overlap, and the coefficient above all on the assumption that electrons and holes have the same relaxation time. At 300 and 600 K the two sets disagree even in its sign, so the bands alone don't settle it.", "The highest power factor is sought among the dopings of 10¹⁷ to 10²¹ per cm³ that give the coefficient the carriers' own sign, and leave the Fermi level within 0.5 eV of the overlap. At 900 K it is still rising at one of those limits. At 300, 600 and 900 K its coefficient is under 100 μV/K in size, so the carriers' own conduction of heat would leave a poor thermoelectric."]}, "run_times": {"this_property": ["r²SCAN+SOC single point with band energies, 11 runs (6 atoms, 720 k-points): from 7 s (bands at 6 k-points) to 17 s (bands at 133 k-points) on 16 vCPUs (AMD EPYC), summing to 2.3 min.", "Gaussian-process model of a hybrid's correction to the bands, 5 runs: 1 to 2 s each on 4 vCPUs (AMD EPYC), summing to 7 s.", "HSE06+SOC single point with band energies, 4 runs (6 atoms, 75 k-points, light settings): from 3.9 min (bands at 21 k-points) to 4.9 min (bands at 17 k-points) on 16 vCPUs (AMD EPYC), summing to 17 min.", "BoltzTraP2, band interpolation and Boltzmann transport (6 atoms, 13 bands, 828 irreducible k-points): 53 s on 4 vCPUs (AMD EPYC).", "BoltzTraP2, band interpolation and search for valleys (6 atoms, 13 bands, 828 irreducible k-points): 40 s on 4 vCPUs (AMD EPYC).", "Together these used 5.1 vCPU-hours."]}}